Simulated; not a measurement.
{"formula": "Hf3NiPd2Al3", "space_group": "P-62m", "property": "plasma frequency and Fermi velocity", "method": {"name": "r²SCAN", "program": "The DFT code and BoltzTraP2 26.3.1", "known_error": "In our tests on 28 metals, its plasma frequencies missed the measured ones by 13% in the median and were mostly too high, most of all in the magnets Fe and FeSn, at 1.7 and 2.6 times the measured."}, "notes": ["BoltzTraP2 interpolated the bands from 140 irreducible k-points. The sums over the Fermi surface are at 300 K, without spin–orbit coupling. The plasma frequency is Drude's, unscreened. All electrons are taken to have one mean free path λ, which isn't calculated. Correlations that make electrons heavier are left out."], "caution": "Some of these results are doubtful; see the notes after them.", "structure": {"cell": {"a": 7.07, "c": 3.469}, "sites": [["Hf", "3f", 0.3966, 0, 0], ["Ni", "1a", 0, 0, 0], ["Pd", "2d", "1/3", "2/3", 0.5], ["Al", "3g", 0.755, 0, 0.5]], "relaxed_in": "r²SCAN", "starting_structure": "a calculated one from the Open Quantum Materials Database"}, "values": {"plasma_frequency_eV": 3.07, "rms_fermi_velocity_1e5_m_per_s": 5.03, "resistivity_times_mean_free_path_1e-16_ohm_m2": 26.7, "lowest_plasma_frequency_eV": 1.06, "highest_plasma_frequency_eV": 5.11, "resistivity_times_mean_free_path_along_best_axis_1e-16_ohm_m2": 9.72, "resistivity_times_mean_free_path_along_worst_axis_1e-16_ohm_m2": 209}, "ground_state": {"method": "r²SCAN", "program": "dft", "energy_above_hull_meV_per_atom": 4, "magnetic_order": "none"}, "notes_on_the_results": {"notes": ["The plasma frequency is 1.06 eV in the ab plane and 5.11 along c, with a root mean square of 3.07. On their own k-mesh, these sums have 0.24 states per eV and atom at the Fermi level.", "The resistivity times λ is 209 × 10⁻¹⁶ Ω m² in the ab plane and 9.72 along c, with a harmonic mean of 26.7.", "Its free electrons move almost only along one direction. Such a metal often opens a gap by a Peierls distortion, which needs a larger cell or less symmetry than the relaxation allows."]}, "run_times": {"this_property": ["r²SCAN single point with band energies (9 atoms, 396 k-points, bands at 56 k-points): 22 s on 4 vCPUs (AMD EPYC).", "r²SCAN single point with band energies, 2 runs (9 atoms, 396 k-points): 11 s (bands at 140 k-points) and 25 s (bands at 320 k-points) on 16 vCPUs (AMD EPYC).", "BoltzTraP2, band interpolation and Boltzmann transport, 2 runs (9 atoms, 6 bands): 4 s (140 irreducible k-points) and 5 s (56 irreducible k-points) on 4 vCPUs (AMD EPYC).", "Together these used 12 vCPU-minutes."]}}